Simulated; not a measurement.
{"formula": "ScNb5C3", "space_group": "C2/m", "property": "plasma frequency and Fermi velocity", "method": {"name": "r²SCAN", "program": "The DFT code and BoltzTraP2 26.3.1", "known_error": "In our tests on 28 metals, its plasma frequencies missed the measured ones by 13% in the median and were mostly too high, most of all in the magnets Fe and FeSn, at 1.7 and 2.6 times the measured."}, "notes": ["BoltzTraP2 interpolated the bands from 1628 irreducible k-points. The sums over the Fermi surface are at 300 K, without spin–orbit coupling. The plasma frequency is Drude's, unscreened. All electrons are taken to have one mean free path λ, which isn't calculated. Correlations that make electrons heavier are left out."], "values": {"plasma_frequency_eV": 2.82, "rms_fermi_velocity_1e5_m_per_s": 3.31, "resistivity_times_mean_free_path_1e-16_ohm_m2": 22.3, "lowest_plasma_frequency_eV": 2.17, "highest_plasma_frequency_eV": 3.11, "resistivity_times_mean_free_path_along_best_axis_1e-16_ohm_m2": 18.7, "resistivity_times_mean_free_path_along_worst_axis_1e-16_ohm_m2": 36.0}, "structure": {"cell": {"a": 9.847, "b": 7.298, "c": 8.079, "beta": 115.63}, "sites": [["Sc", "4i", 0.1034, 0, 0.3061], ["Nb", "4g", 0, 0.2955, 0], ["Nb", "4i", 0.2343, 0, 0.0303], ["Nb", "4i", 0.4296, 0, 0.6344], ["Nb", "8j", 0.1623, 0.2034, 0.667], ["C", "2a", 0, 0, 0], ["C", "2c", 0, 0, 0.5], ["C", "4i", 0.3327, 0, 0.8334], ["C", "4i", 0.3397, 0, 0.3339]], "relaxed_in": "r²SCAN", "starting_structure": "a calculated one from the Alexandria database"}, "ground_state": {"method": "r²SCAN", "program": "dft", "energy_above_hull_meV_per_atom": 72, "magnetic_order": "none"}, "notes_on_the_results": {"notes": ["The plasma frequency is 3.11 eV along [101], 3.07 along b and 2.17 at 14° from [10−1], with a root mean square of 2.82. On their own k-mesh, these sums have 0.40 states per eV and atom at the Fermi level.", "The resistivity times λ is 18.7 × 10⁻¹⁶ Ω m² along b, 18.8 at 3° from [101] and 36.0 at 15° from [10−1], with a harmonic mean of 22.3."]}, "run_times": {"this_property": ["r²SCAN single point with band energies, 8 runs (18 atoms, 196 k-points): from 19 s (bands at 86 k-points) to 95 s (bands at 814 k-points) on 16 vCPUs, summing to 6.8 min.", "BoltzTraP2, band interpolation and Boltzmann transport, 4 runs (18 atoms): from 4 s (9 bands, 86 irreducible k-points) to 17 s (10 bands, 1,628 irreducible k-points) on 4 vCPUs (AMD EPYC), summing to 29 s.", "Together these used 1.9 vCPU-hours."]}}